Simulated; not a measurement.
{"step": "CNH2* → NH2* + C*", "face": "Ru(10-11)", "about": "Part of a network of reactions for the thermal atomic layer deposition of Ru on itself. The slab was cut from the crystal at rev-vdW-DF2's lattice (a = 2.711, c = 4.276 Å), and is 6.5 Å thick, with its lowest 50% of atoms held. In rev-vdW-DF2 its surface energy is 10% above that of the lowest face that was tried, (0001). In rev-vdW-DF2's tests of this slab with Cl, CO and an adatom, a finer k-mesh than the energies' moved an energy of adsorption by up to 0.02 eV (1.0%), a wider cell (where the site was the same) by 0.008 eV (0.4%), and more held layers by 0.09 eV (4.8%), where the percentages are of those energies' mean size.", "method": "Plane-wave PAW DFT in our DFT code. rev-vdW-DF2 made the structures and vibrations, from starts that learned potentials proposed, and r²SCAN+rVV10, optB88-vdW and RPBE are single points on those structures. optB88-vdW is close kin to rev-vdW-DF2, so their agreement shows little, and RPBE has no dispersion, so it binds large fragments too weakly. A star marks what is adsorbed. Each fragment is alone in its cell on a clean face, where a film that grows is crowded and rough. Energies are electronic, with no zero-point energy unless they say so. The slab is Ru56, with its lowest 28 atoms held, in a cell of 0.93 nm² by 22.5 Å, with a dipole correction. Its k-mesh is 2×2 shifted for structures and 3×3 for energies, which are extrapolated from a Gaussian smearing of 0.2 eV. Each energy had a search for lower electronic states. rev-vdW-DF2's also tested for a magnet, and the other methods have spin only where it found one. Wavenumbers are with the slab held still, so by the reduced mass the stretch of a bond to one of its atoms is too low, by up to about half where that atom is much the lighter. Reactants and products are each at their lowest found, and apart, from runs that aren't among those timed here. Atoms count as bonded within 1.22 times the sum of their covalent radii plus 0.1 Å, and hollows of different stacking aren't told apart.", "search": "The learned potential PET-MAD began 18 scans and 40 guesses with the bonds half made, and refined the lowest, which it also tried at 24 other places. Another learned potential climbed from 32 copies of the lowest tops. DFT tried 2 of the lowest paths, and a lower one may exist. Moves between sites and conformers are taken to be faster than the step. One calculator jumped between all these structures, which is the likely cause of any warning on its trajectory's energy.", "known_errors": ["Against 15 barriers of small molecules on Ru, Rh, Ir and NiAl, derived from measurements (three are those of functionals that match molecular beams, one of them RPBE), the mean absolute error was 0.41 eV (46% of the mean size) in rev-vdW-DF2, 0.50 (55%) in r²SCAN+rVV10, 0.35 (39%) in optB88-vdW and 0.16 (18%) in RPBE. On average rev-vdW-DF2 put the 7 from the gas 0.56 eV (77%) too low, the 5 splittings on the surface 0.29 eV (31%) too low and the 3 recombinations 0.28 eV (22%) too high. In rev-vdW-DF2, 29 differences between them of over 0.2 eV (0.87 on average) were 58% off, and 86% had the right sign. So rev-vdW-DF2 missed our pass mark (0.2 eV and 25%, with differences under 50% off and 85% right in sign). RPBE met it. Trends between faces are barely tested. No measured case had a halogen, a precursor or a large ligand, or was on Mo or a silicide.", "A random 162 steps were searched again on PET-MAD alone, about three times as hard and from another seed. In rev-vdW-DF2 its top was over 0.1 eV lower (about 14% of a typical barrier) in 24, and that much higher in 11. Only 10 of the lower ones were converged saddles that lead to the products, and those were at most 0.5 eV lower.", "As a test of the program alone, VASP made r²SCAN+rVV10 single points on the same structures for 1099 steps of smaller fragments without spin. Its barriers differed from our DFT code's by a mean 0.004 eV (0.6% of their mean size), and by at most 0.03."], "outcome": "The top is a saddle that was converged on DFT's forces, with a negative curvature along its mode. DFT relaxations from its two sides gave the structures before and after it. Those could stop at 0.05 eV/Å, so either may be a shelf and no true minimum.", "top_above_the_reactants_eV": {"rev-vdW-DF2": 1.14, "r²SCAN+rVV10": 1.18, "optB88-vdW": 1.13, "RPBE": 1.11, "range": "0.07 eV, 6% of their mean size (0.05 eV without RPBE)"}, "reaction_energy_eV": {"rev-vdW-DF2": -0.75, "r²SCAN+rVV10": -0.88, "optB88-vdW": -0.74, "RPBE": -0.67, "range": "0.21 eV, 28% of their mean size (0.14 eV without RPBE)", "signs": "agree"}, "rates": {"about": "By transition-state theory, at kT/h over the highest in free energy of the top and the two sides, with no tunnelling, diffusion or count of equivalent paths. Where two fragments meet, a constant is per site, and is to be multiplied by both coverages. The adsorbate's atoms vibrate harmonically on a rigid slab, with imaginary modes and those under 50 cm⁻¹ raised to that, which understates the entropy of what is loosely bound.", "°C": [200, 300, 400], "forward": {"rev-vdW-DF2_zero_point_change_to_the_top_eV": -0.1, "rev-vdW-DF2_prefactor_over_the_top_at_300_°C_per_s": "1.4e+13", "log10_rate_constant_per_s": {"rev-vdW-DF2": [2.0, 4.0, 5.5], "r²SCAN+rVV10": [1.6, 3.7, 5.2], "optB88-vdW": [2.1, 4.1, 5.6], "RPBE": [2.3, 4.3, 5.7], "range": [0.7, 0.6, 0.5], "range_without_RPBE": [0.5, 0.4, 0.4]}}, "backward": {"rev-vdW-DF2_zero_point_change_to_the_top_eV": -0.07, "rev-vdW-DF2_prefactor_over_the_top_at_300_°C_per_s": "2.2e+13", "log10_rate_constant_per_s": {"rev-vdW-DF2": [-6.1, -2.6, -0.2], "r²SCAN+rVV10": [-7.9, -4.1, -1.5], "optB88-vdW": [-5.9, -2.4, 0.0], "RPBE": [-4.9, -1.7, 0.6], "range": [3.0, 2.4, 2.1], "range_without_RPBE": [2.0, 1.7, 1.5]}}}, "in_rev-vdW-DF2": {"apart": {"CNH2*": "C to 4 Ru; N to 1 Ru", "C*": "C to 5 Ru", "NH2*": "N to 2 Ru"}, "along_the_path": {"before": {"eV_against_the_top_on_the_structures_mesh": -1.13, "parting_C1–N2_Å": 1.42, "bonded": "C to 4 Ru; N to 1 Ru"}, "top": {"eV_against_the_top_on_the_structures_mesh": 0.0, "parting_C1–N2_Å": 2.14, "bonded": "C to 4 Ru; N to 1 Ru"}, "after": {"eV_against_the_top_on_the_structures_mesh": -1.83, "parting_C1–N2_Å": 3.37, "bonded": "C to 5 Ru; N to 2 Ru"}}, "at_the_top": {"bonds_to_the_slab_Å": {"C1–Ru(s)": [2.02, 2.04, 2.05, 2.08], "N2–Ru(s)": [2.06]}, "own_bonds_Å": {"N2–H3": 1.02, "N2–H4": 1.02}, "bader_charge_e": -0.82, "bader_charges_e": {"C1": -0.63, "N2": -0.95, "H3": 0.38, "H4": 0.37}, "work_function_eV": {"clean": 5.2, "with_it": 4.8}, "d_band_centre_of_the_bonded_atoms_when_clean_eV": -1.38, "largest_move_of_a_slab_atom_Å": 0.12, "wavenumbers_cm-1": "388i 118 248 308 373 475 489 513 677 1462 3396 3520", "structure_Å": "C1 0.00 0.00 0.59; N2 -1.00 1.14 2.10; H3 -0.16 1.46 2.58; H4 -1.51 0.45 2.66; Ru(s) 1.33 1.37 -0.23; Ru(s) 1.33 -1.33 -0.22; Ru(s) -1.37 -1.38 0.04; Ru(s) -1.36 1.44 0.10"}}, "run_times": ["a search for a fragment's poses with the learned potential PET-MAD (60 atoms): 174 s on 16 vCPUs (Intel Xeon).", "a search for a step's saddles with the learned potential PET-MAD (60 atoms): 258 s on 16 vCPUs (AMD EPYC).", "rev-vdW-DF2 search for a saddle and its ends in our DFT code, with the learned potential PET-MAD choosing the steps (60 atoms): 434 s on 16 vCPUs (AMD EPYC).", "rev-vdW-DF2 relaxation of a slab in our DFT code (56 atoms): 27 s on 16 vCPUs (AMD EPYC).", "rev-vdW-DF2 single point on a slab in our DFT code, with a search for lower electronic states, 3 runs (56 to 60 atoms): 19 to 218 s each on 16 vCPUs (AMD EPYC).", "r²SCAN+rVV10 single point on a slab in our DFT code, with a search for lower electronic states, 2 runs (56 to 60 atoms): 134 to 179 s each on 16 vCPUs (AMD EPYC, Intel Xeon).", "optB88-vdW single point on a slab in our DFT code, with a search for lower electronic states, 2 runs (56 to 60 atoms): 40 to 45 s each on 16 vCPUs (AMD EPYC).", "RPBE single point on a slab in our DFT code, with a search for lower electronic states, 2 runs (56 to 60 atoms): 36 to 65 s each on 16 vCPUs (Intel Xeon).", "searches for saddles and their ends with a learned potential, and not DFT (60 atoms): 21 s on one shared H100.", "rev-vdW-DF2 force constants of an adsorbate by finite differences in our DFT code (60 atoms): 496 s on 16 vCPUs (Intel Xeon)."]}